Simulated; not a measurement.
{"material": "amorphous Sr₀.₇Ge₀.₃O₁.₃ on Si", "family": "amorphous insulators on silicon, germanium and other cubic channels", "design": {"channel": "Si", "host": "Sr", "guest": "Ge", "share": 0.3, "nitrogen": 0}, "what": "one periodic stack of amorphous Sr₀.₇Ge₀.₃O₁.₃ and Si(001), with two interfaces", "formula": "Sr35Ge15O81Si88", "method": "A stack is periodic, with two abrupt interfaces on Si(001), and has no native oxide, interlayer, hydrogen or fixed charge. The insulator has just enough extra anions to take the electrons of the faces' cut bonds. The insulator was melted and quenched between the faces by the learned potential PET-MAD, with every mass set to 25 u, under restraints that keep the channel whole, its back bonds free of anions, the anions apart and the film unpolarised. Then r²SCAN relaxed it for up to about eight steps at one k-point, with the channel's inner planes held, and lined up the two sides by the potentials at their atoms. The insulator's edges are medians over 6 cells of the glass alone, which PET-MAD quenched and r²SCAN relaxed. They are from PBE0 with 1/ε∞ of exact exchange, in one snapshot of PET-MAD's zero-point and 300 K vibrations. The channel's edges are HSE06's at r²SCAN's lattice, with the valence edge raised as spin–orbit coupling raises r²SCAN's. The code is our DFT code, but for the channel's lattice and spin–orbit shift and the glass's ε∞, which are VASP's.", "check_against_measurements": {"summary": "This method failed its check, against internal photoemission from one group on 12 channels and photoemission from seven groups on silicon. Between channels, a change in the insulator's conduction edge over the channel's valence edge was 0.68 eV off (root mean square), where 0.5 was allowed and predicting no change gives 0.70. A change of insulator was 0.69 eV off for electrons, against 0.64, and 0.87 for holes, against 0.92. Without silica, both were about twice as far off as predicting no change. Against internal photoemission, the conduction edges of insulators other than silica lay 0.5 eV too low on silicon, on average, and 0.5 eV too high on germanium. Barriers for holes were 0.7 eV too high on average, and Al₂O₃'s and HfO₂'s on silicon 0.9 to 2.3 eV too high. Nine of the alloy channels weren't compared, SiGe among them. The channel's gap, which the barrier for electrons subtracts, is unchecked, as are the density, the permittivity and the bonds.", "properties": {}}, "caveats": ["The potential feels no long-range field, and it sets where the ions near the interface end up, and so the interface's dipole. Melting eight pairs again in r²SCAN moved their mean barriers by up to 0.7 eV, and the standard errors leave that out.", "A stack has a gap if r²SCAN gives it over 0.3 eV at its one k-point. The others are averaged in, and the mean is unsound if they are the majority.", "By our own rule, a cell is partly crystallised if its cations' strongest Bragg peak is over half a perfect crystal's. Glassy ones have 0.15 to 0.4 of it, and some lie between.", "The hybrid's gaps of these glasses can miss those of real films by about 2 eV either way. Silica's is 9.9 eV against a measured 8.9 (Afanas'ev and Stesmans, 2000)."], "this_stack": {"electron_barrier_ev": 1.25, "hole_barrier_ev": 2.792, "r2scan_gap_at_one_k_point_ev": 1.218}, "mean_of_all_stacks": {"electron_barrier_ev": 0.93, "hole_barrier_ev": 3.112, "percent_with_a_gap": 80.0}, "partly_crystallised": false, "strongest_bragg_peak_of_the_cations": 0.226, "mean_atom_of_the_channel_faces": {"bonds_to_insulator_anions": 2.0, "bonds_to_insulator_cations": 0.0, "bonds_along_the_face": 0.0, "share_with_under_four_bonds": 0.0}, "largest_force_left_ev_angstrom": 0.064, "quench_ps": 14.4, "structure_from_learned_potential": {"lattice_angstrom": [[10.88, 0.0, 0.0], [0.0, 10.88, 0.0], [0.0, 0.0, 34.855]], "sites_fractional": [["Si", 0.0351, 0.0253, 0.3869], ["Si", 0.2382, 0.2355, 0.3925], ["Si", 0.9821, 0.4707, 0.3932], ["Si", 0.2684, 0.7665, 0.3868], ["Si", 0.4672, 0.9882, 0.3903], ["Si", 0.7659, 0.2714, 0.3924], ["Si", 0.5241, 0.5201, 0.3892], ["Si", 0.7337, 0.7303, 0.3866], ["Si", 0.1257, 0.3722, 0.3528], ["Si", 0.3723, 0.1304, 0.3504], ["Si", 0.1285, 0.8757, 0.3485], ["Si", 0.3782, 0.6231, 0.3504], ["Si", 0.6292, 0.3756, 0.3511], ["Si", 0.8767, 0.1288, 0.3531], ["Si", 0.6218, 0.8804, 0.3523], ["Si", 0.8802, 0.6191, 0.3517], ["Si", 0.0007, 0.2508, 0.3125], ["Si", 0.2524, 0.003, 0.3107], ["Si", 0.9994, 0.7488, 0.3122], ["Si", 0.2487, 0.4987, 0.313], ["Si", 0.5021, 0.2518, 0.3125], ["Si", 0.7515, 0.0022, 0.3135], ["Si", 0.5011, 0.7522, 0.312], ["Si", 0.752, 0.5001, 0.3117], ["Si", 0.125, 0.125, 0.2731], ["Si", 0.375, 0.375, 0.2731], ["Si", 0.125, 0.625, 0.2731], ["Si", 0.375, 0.875, 0.2731], ["Si", 0.625, 0.125, 0.2731], ["Si", 0.875, 0.375, 0.2731], ["Si", 0.625, 0.625, 0.2731], ["Si", 0.875, 0.875, 0.2731], ["Si", 0.0, 0.0, 0.2341], ["Si", 0.25, 0.25, 0.2341], ["Si", 0.0, 0.5, 0.2341], ["Si", 0.25, 0.75, 0.2341], ["Si", 0.5, 0.0, 0.2341], ["Si", 0.75, 0.25, 0.2341], ["Si", 0.5, 0.5, 0.2341], ["Si", 0.75, 0.75, 0.2341], ["Si", 0.125, 0.375, 0.1951], ["Si", 0.375, 0.125, 0.1951], ["Si", 0.125, 0.875, 0.1951], ["Si", 0.375, 0.625, 0.1951], ["Si", 0.625, 0.375, 0.1951], ["Si", 0.875, 0.125, 0.1951], ["Si", 0.625, 0.875, 0.1951], ["Si", 0.875, 0.625, 0.1951], ["Si", 0.0, 0.25, 0.1561], ["Si", 0.25, 0.0, 0.1561], ["Si", 0.0, 0.75, 0.1561], ["Si", 0.25, 0.5, 0.1561], ["Si", 0.5, 0.25, 0.1561], ["Si", 0.75, 0.0, 0.1561], ["Si", 0.5, 0.75, 0.1561], ["Si", 0.75, 0.5, 0.1561], ["Si", 0.125, 0.125, 0.117], ["Si", 0.375, 0.375, 0.117], ["Si", 0.125, 0.625, 0.117], ["Si", 0.375, 0.875, 0.117], ["Si", 0.625, 0.125, 0.117], ["Si", 0.875, 0.375, 0.117], ["Si", 0.625, 0.625, 0.117], ["Si", 0.875, 0.875, 0.117], ["Si", 0.9986, 0.001, 0.0771], ["Si", 0.2501, 0.251, 0.0763], ["Si", 0.0008, 0.5004, 0.0777], ["Si", 0.2494, 0.7492, 0.079], ["Si", 0.5013, 0.0003, 0.078], ["Si", 0.7489, 0.2506, 0.0779], ["Si", 0.5, 0.499, 0.0773], ["Si", 0.7509, 0.7507, 0.0767], ["Si", 0.1262, 0.3794, 0.0368], ["Si", 0.3796, 0.1255, 0.038], ["Si", 0.1252, 0.8728, 0.0397], ["Si", 0.3726, 0.6244, 0.0397], ["Si", 0.6245, 0.3742, 0.0378], ["Si", 0.8722, 0.1262, 0.0378], ["Si", 0.626, 0.8777, 0.0376], ["Si", 0.8782, 0.6258, 0.0376], ["Si", 0.9787, 0.2722, 0.9999], ["Si", 0.2721, 0.9766, 0.0021], ["Si", 0.0214, 0.733, 0.9982], ["Si", 0.2339, 0.5244, 0.9969], ["Si", 0.5198, 0.2329, 0.9972], ["Si", 0.7287, 0.0219, 0.9972], ["Si", 0.481, 0.7651, 0.0014], ["Si", 0.7668, 0.4838, 0.9997], ["O", 0.7114, 0.8457, 0.5488], ["O", 0.9084, 0.6001, 0.6189], ["O", 0.2342, 0.0265, 0.6126], ["O", 0.2901, 0.4831, 0.9562], ["Ge", 0.7183, 0.2947, 0.8521], ["O", 0.7004, 0.2173, 0.4296], ["O", 0.5674, 0.8252, 0.4831], ["O", 0.809, 0.9681, 0.6494], ["O", 0.3368, 0.222, 0.649], ["O", 0.3449, 0.8877, 0.8681], ["O", 0.6363, 0.4206, 0.8703], ["Sr", 0.1781, 0.28, 0.5767], ["Sr", 0.1673, 0.3678, 0.6855], ["O", 0.2147, 0.0254, 0.9629], ["Sr", 0.1868, 0.8718, 0.5647], ["O", 0.9951, 0.9591, 0.4277], ["Ge", 0.8621, 0.8085, 0.5284], ["Sr", 0.9808, 0.3759, 0.4958], ["O", 0.3358, 0.981, 0.6926], ["Ge", 0.2857, 0.0427, 0.8652], ["O", 0.1494, 0.6478, 0.583], ["Sr", 0.0097, 0.1726, 0.8441], ["Sr", 0.3449, 0.8655, 0.4736], ["O", 0.003, 0.8181, 0.848], ["Ge", 0.3665, 0.4616, 0.7478], ["O", 0.6226, 0.1254, 0.9853], ["O", 0.0787, 0.5615, 0.8323], ["O", 0.6068, 0.4407, 0.5884], ["O", 0.2189, 0.7189, 0.4278], ["O", 0.0782, 0.3515, 0.8851], ["O", 0.0965, 0.4181, 0.6211], ["O", 0.1413, 0.0559, 0.887], ["O", 0.2672, 0.6914, 0.5129], ["O", 0.1145, 0.6293, 0.667], ["O", 0.0389, 0.5138, 0.4342], ["O", 0.9682, 0.7896, 0.9591], ["O", 0.7675, 0.9444, 0.742], ["Sr", 0.9211, 0.8357, 0.7811], ["Sr", 0.6098, 0.8988, 0.7], ["Sr", 0.3327, 0.6385, 0.8183], ["O", 0.587, 0.0921, 0.6615], ["Sr", 0.6729, 0.5774, 0.8139], ["O", 0.8886, 0.9226, 0.4918], ["O", 0.709, 0.1568, 0.5953], ["Ge", 0.7991, 0.331, 0.6979], ["O", 0.4723, 0.2821, 0.9566], ["O", 0.9673, 0.1616, 0.4815], ["O", 0.0248, 0.2244, 0.9589], ["O", 0.4815, 0.4798, 0.4313], ["Sr", 0.7426, 0.7538, 0.9345], ["Sr", 0.8422, 0.1046, 0.5444], ["O", 0.4094, 0.279, 0.554], ["O", 0.8711, 0.3741, 0.4054], ["O", 0.2927, 0.2919, 0.4313], ["O", 0.178, 0.4506, 0.5222], ["Sr", 0.003, 0.0062, 0.9398], ["Sr", 0.2466, 0.2411, 0.9357], ["Sr", 0.5064, 0.496, 0.9269], ["Ge", 0.7337, 0.107, 0.6419], ["Ge", 0.2431, 0.5762, 0.5467], ["Ge", 0.4901, 0.4193, 0.5548], ["Sr", 0.5419, 0.5453, 0.6477], ["O", 0.4376, 0.6715, 0.885], ["O", 0.415, 0.4663, 0.6993], ["O", 0.7241, 0.5294, 0.9577], ["Ge", 0.4973, 0.8082, 0.8648], ["O", 0.3698, 0.8736, 0.3991], ["O", 0.8408, 0.6234, 0.7683], ["O", 0.7229, 0.4422, 0.6707], ["O", 0.8406, 0.2159, 0.6624], ["Ge", 0.0206, 0.0165, 0.4759], ["O", 0.9789, 0.108, 0.7793], ["O", 0.3166, 0.3043, 0.7512], ["O", 0.6299, 0.6262, 0.3995], ["O", 0.1308, 0.1398, 0.6865], ["O", 0.9389, 0.3972, 0.7124], ["Ge", 0.0667, 0.5755, 0.6227], ["Sr", 0.642, 0.6205, 0.4752], ["Sr", 0.4718, 0.116, 0.5958], ["O", 0.8268, 0.341, 0.8173], ["O", 0.5352, 0.4513, 0.5076], ["Sr", 0.7883, 0.7853, 0.6141], ["O", 0.6987, 0.2606, 0.7292], ["Sr", 0.8446, 0.619, 0.6975], ["O", 0.7752, 0.9747, 0.956], ["O", 0.8739, 0.3788, 0.9888], ["O", 0.8556, 0.6156, 0.88], ["O", 0.1353, 0.6376, 0.9864], ["Sr", 0.7578, 0.1282, 0.7795], ["O", 0.4951, 0.0413, 0.4322], ["O", 0.0776, 0.8758, 0.7351], ["O", 0.249, 0.5727, 0.7534], ["O", 0.7886, 0.7768, 0.4267], ["O", 0.3888, 0.1445, 0.8874], ["O", 0.3717, 0.867, 0.9884], ["Sr", 0.4861, 0.2452, 0.7015], ["Sr", 0.825, 0.3828, 0.6041], ["Sr", 0.7158, 0.9917, 0.4448], ["O", 0.9542, 0.2873, 0.5558], ["Sr", 0.8803, 0.411, 0.9169], ["O", 0.1509, 0.9563, 0.4962], ["Ge", 0.5834, 0.922, 0.5233], ["O", 0.9563, 0.8595, 0.565], ["O", 0.8616, 0.6676, 0.5053], ["Sr", 0.1867, 0.0732, 0.7557], ["Sr", 0.5054, 0.2571, 0.4653], ["O", 0.4724, 0.4853, 0.7857], ["O", 0.1176, 0.6202, 0.8993], ["Sr", 0.9425, 0.0271, 0.7045], ["O", 0.8044, 0.2161, 0.8879], ["Ge", 0.2575, 0.0816, 0.6603], ["Sr", 0.9701, 0.4564, 0.7796], ["Sr", 0.9964, 0.7313, 0.4486], ["Sr", 0.2235, 0.7568, 0.7081], ["O", 0.6163, 0.1849, 0.8333], ["Ge", 0.9967, 0.6725, 0.8652], ["O", 0.5288, 0.762, 0.8179], ["O", 0.6447, 0.0635, 0.5085], ["Sr", 0.4134, 0.284, 0.8259], ["O", 0.1369, 0.1254, 0.4018], ["O", 0.268, 0.1015, 0.8187], ["O", 0.3762, 0.5307, 0.5724], ["O", 0.5241, 0.7049, 0.9618], ["O", 0.4438, 0.9368, 0.547], ["O", 0.6105, 0.8828, 0.8903], ["Ge", 0.1563, 0.4821, 0.8723], ["O", 0.3064, 0.4529, 0.8604], ["Sr", 0.6037, 0.0971, 0.9087], ["Sr", 0.2699, 0.5084, 0.4553], ["Sr", 0.2825, 0.749, 0.9294], ["O", 0.6616, 0.7183, 0.6659]]}, "structure_after_r2scan": {"lattice_angstrom": [[10.88, 0.0, 0.0], [0.0, 10.88, 0.0], [0.0, 0.0, 34.855]], "sites_fractional": [["Si", 0.0343, 0.0257, 0.3867], ["Si", 0.2356, 0.235, 0.3925], ["Si", 0.9806, 0.4701, 0.3934], ["Si", 0.2677, 0.766, 0.3871], ["Si", 0.467, 0.9861, 0.3902], ["Si", 0.7661, 0.2712, 0.3927], ["Si", 0.5225, 0.5195, 0.3888], ["Si", 0.7309, 0.7297, 0.387], ["Si", 0.1238, 0.3721, 0.353], ["Si", 0.3717, 0.1296, 0.3509], ["Si", 0.1276, 0.8752, 0.3489], ["Si", 0.3764, 0.6227, 0.3505], ["Si", 0.6286, 0.3746, 0.3514], ["Si", 0.8759, 0.1285, 0.3534], ["Si", 0.6211, 0.8797, 0.3524], ["Si", 0.879, 0.6199, 0.3524], ["Si", 0.0001, 0.2502, 0.3123], ["Si", 0.252, 0.0025, 0.3109], ["Si", 0.9988, 0.7482, 0.3123], ["Si", 0.2476, 0.4981, 0.3129], ["Si", 0.5015, 0.2509, 0.3125], ["Si", 0.751, 0.0015, 0.3134], ["Si", 0.5003, 0.7516, 0.312], ["Si", 0.7516, 0.4996, 0.3119], ["Si", 0.125, 0.125, 0.2731], ["Si", 0.375, 0.375, 0.2731], ["Si", 0.125, 0.625, 0.2731], ["Si", 0.375, 0.875, 0.2731], ["Si", 0.625, 0.125, 0.2731], ["Si", 0.875, 0.375, 0.2731], ["Si", 0.625, 0.625, 0.2731], ["Si", 0.875, 0.875, 0.2731], ["Si", 0.0, 0.0, 0.2341], ["Si", 0.25, 0.25, 0.2341], ["Si", 0.0, 0.5, 0.2341], ["Si", 0.25, 0.75, 0.2341], ["Si", 0.5, 0.0, 0.2341], ["Si", 0.75, 0.25, 0.2341], ["Si", 0.5, 0.5, 0.2341], ["Si", 0.75, 0.75, 0.2341], ["Si", 0.125, 0.375, 0.1951], ["Si", 0.375, 0.125, 0.1951], ["Si", 0.125, 0.875, 0.1951], ["Si", 0.375, 0.625, 0.1951], ["Si", 0.625, 0.375, 0.1951], ["Si", 0.875, 0.125, 0.1951], ["Si", 0.625, 0.875, 0.1951], ["Si", 0.875, 0.625, 0.1951], ["Si", 0.0, 0.25, 0.1561], ["Si", 0.25, 0.0, 0.1561], ["Si", 0.0, 0.75, 0.1561], ["Si", 0.25, 0.5, 0.1561], ["Si", 0.5, 0.25, 0.1561], ["Si", 0.75, 0.0, 0.1561], ["Si", 0.5, 0.75, 0.1561], ["Si", 0.75, 0.5, 0.1561], ["Si", 0.125, 0.125, 0.117], ["Si", 0.375, 0.375, 0.117], ["Si", 0.125, 0.625, 0.117], ["Si", 0.375, 0.875, 0.117], ["Si", 0.625, 0.125, 0.117], ["Si", 0.875, 0.375, 0.117], ["Si", 0.625, 0.625, 0.117], ["Si", 0.875, 0.875, 0.117], ["Si", 0.0001, 0.9992, 0.0776], ["Si", 0.2505, 0.2497, 0.0769], ["Si", 0.9987, 0.5026, 0.078], ["Si", 0.2508, 0.7471, 0.0792], ["Si", 0.4996, 0.0014, 0.0784], ["Si", 0.7488, 0.25, 0.0781], ["Si", 0.4993, 0.4992, 0.0777], ["Si", 0.75, 0.7514, 0.077], ["Si", 0.1255, 0.3794, 0.0391], ["Si", 0.377, 0.1236, 0.0376], ["Si", 0.1265, 0.8705, 0.0404], ["Si", 0.3724, 0.6224, 0.0394], ["Si", 0.6228, 0.3742, 0.0385], ["Si", 0.8721, 0.1224, 0.0389], ["Si", 0.6212, 0.876, 0.039], ["Si", 0.8756, 0.628, 0.0373], ["Si", 0.9786, 0.272, 0.0032], ["Si", 0.2728, 0.9698, 0.0018], ["Si", 0.0243, 0.7324, 0.9986], ["Si", 0.2312, 0.5203, 0.9984], ["Si", 0.5207, 0.2313, 0.9984], ["Si", 0.7262, 0.0176, 0.9995], ["Si", 0.4809, 0.7625, 0.0012], ["Si", 0.7651, 0.4823, 0.0005], ["O", 0.7113, 0.8381, 0.5489], ["O", 0.8935, 0.58, 0.6126], ["O", 0.2308, 0.0323, 0.6109], ["O", 0.2834, 0.4646, 0.959], ["Ge", 0.703, 0.2909, 0.8553], ["O", 0.701, 0.2175, 0.4304], ["O", 0.5621, 0.82, 0.484], ["O", 0.7996, 0.9593, 0.6532], ["O", 0.3367, 0.2156, 0.6524], ["O", 0.3371, 0.8905, 0.8628], ["O", 0.6014, 0.41, 0.8676], ["Sr", 0.1661, 0.282, 0.5766], ["Sr", 0.1638, 0.3518, 0.686], ["O", 0.2094, 0.0153, 0.9626], ["Sr", 0.1853, 0.8731, 0.564], ["O", 0.9914, 0.9585, 0.4274], ["Ge", 0.8617, 0.8039, 0.5279], ["Sr", 0.9754, 0.3759, 0.495], ["O", 0.3239, 0.9622, 0.6895], ["Ge", 0.2743, 0.0424, 0.8653], ["O", 0.1442, 0.6519, 0.5852], ["Sr", 0.0171, 0.1727, 0.8442], ["Sr", 0.3427, 0.8652, 0.4734], ["O", 0.0039, 0.7894, 0.8439], ["Ge", 0.3569, 0.4668, 0.7464], ["O", 0.6233, 0.1234, 0.9871], ["O", 0.0648, 0.5281, 0.8322], ["O", 0.5899, 0.4237, 0.5887], ["O", 0.2192, 0.7181, 0.4286], ["O", 0.0866, 0.3336, 0.8888], ["O", 0.1084, 0.4278, 0.6241], ["O", 0.1283, 0.0317, 0.8868], ["O", 0.26, 0.6969, 0.5154], ["O", 0.0628, 0.6578, 0.6655], ["O", 0.039, 0.5121, 0.4345], ["O", 0.9822, 0.7922, 0.9582], ["O", 0.7679, 0.9405, 0.7455], ["Sr", 0.9129, 0.8085, 0.7797], ["Sr", 0.6141, 0.8951, 0.6995], ["Sr", 0.3236, 0.636, 0.8195], ["O", 0.5834, 0.0928, 0.6631], ["Sr", 0.667, 0.5617, 0.8139], ["O", 0.8882, 0.9196, 0.4918], ["O", 0.7045, 0.141, 0.5948], ["Ge", 0.794, 0.3218, 0.6958], ["O", 0.4753, 0.2775, 0.957], ["O", 0.9655, 0.1589, 0.4828], ["O", 0.0257, 0.2278, 0.9616], ["O", 0.4798, 0.4778, 0.4311], ["Sr", 0.7431, 0.7483, 0.9353], ["Sr", 0.8423, 0.0975, 0.5437], ["O", 0.3908, 0.2759, 0.5544], ["O", 0.8696, 0.3747, 0.4068], ["O", 0.289, 0.2914, 0.4317], ["O", 0.1691, 0.4543, 0.5236], ["Sr", 0.9917, 0.0152, 0.943], ["Sr", 0.2482, 0.2386, 0.9403], ["Sr", 0.4931, 0.5004, 0.9288], ["Ge", 0.7283, 0.0978, 0.6419], ["Ge", 0.2346, 0.5793, 0.5481], ["Ge", 0.4739, 0.4141, 0.5543], ["Sr", 0.5312, 0.5492, 0.6448], ["O", 0.4015, 0.6812, 0.8925], ["O", 0.4082, 0.478, 0.6982], ["O", 0.7272, 0.5216, 0.9574], ["Ge", 0.4822, 0.801, 0.8697], ["O", 0.3694, 0.8724, 0.4], ["O", 0.8353, 0.6039, 0.7662], ["O", 0.7011, 0.4256, 0.6707], ["O", 0.8368, 0.2085, 0.6605], ["Ge", 0.019, 0.0147, 0.4753], ["O", 0.9819, 0.1579, 0.7762], ["O", 0.3059, 0.3093, 0.7472], ["O", 0.6273, 0.6255, 0.4002], ["O", 0.1258, 0.1303, 0.6856], ["O", 0.9329, 0.3932, 0.7077], ["Ge", 0.0515, 0.5773, 0.6221], ["Sr", 0.6381, 0.6167, 0.475], ["Sr", 0.4656, 0.1152, 0.5952], ["O", 0.8101, 0.339, 0.8207], ["O", 0.5213, 0.4485, 0.5077], ["Sr", 0.7944, 0.7805, 0.6141], ["O", 0.7051, 0.2513, 0.7304], ["Sr", 0.8373, 0.6056, 0.6957], ["O", 0.7722, 0.9671, 0.9584], ["O", 0.8738, 0.3772, 0.9919], ["O", 0.8417, 0.6006, 0.8785], ["O", 0.1348, 0.6336, 0.9864], ["Sr", 0.7571, 0.1262, 0.7825], ["O", 0.4954, 0.0399, 0.4323], ["O", 0.0724, 0.886, 0.7396], ["O", 0.2425, 0.5799, 0.7529], ["O", 0.7838, 0.7753, 0.4277], ["O", 0.376, 0.1405, 0.8893], ["O", 0.3706, 0.8607, 0.9861], ["Sr", 0.4943, 0.2628, 0.6997], ["Sr", 0.8046, 0.3734, 0.6018], ["Sr", 0.7149, 0.9909, 0.4447], ["O", 0.946, 0.2867, 0.5561], ["Sr", 0.8884, 0.403, 0.9205], ["O", 0.1491, 0.9567, 0.4962], ["Ge", 0.5829, 0.9165, 0.524], ["O", 0.9545, 0.8567, 0.5648], ["O", 0.8621, 0.6635, 0.5047], ["Sr", 0.1836, 0.0814, 0.7559], ["Sr", 0.5006, 0.2575, 0.4619], ["O", 0.462, 0.4816, 0.7847], ["O", 0.1007, 0.6024, 0.8989], ["Sr", 0.9362, 0.0297, 0.7069], ["O", 0.7891, 0.2224, 0.8929], ["Ge", 0.2545, 0.0748, 0.6596], ["Sr", 0.9569, 0.4218, 0.7773], ["Sr", 0.9931, 0.7293, 0.4469], ["Sr", 0.2052, 0.7608, 0.7069], ["O", 0.6116, 0.1717, 0.8361], ["Ge", 0.9843, 0.6466, 0.8623], ["O", 0.5235, 0.7383, 0.8253], ["O", 0.6455, 0.057, 0.5091], ["Sr", 0.4136, 0.2862, 0.8287], ["O", 0.1351, 0.1247, 0.4031], ["O", 0.2471, 0.117, 0.8212], ["O", 0.3682, 0.5308, 0.5733], ["O", 0.5429, 0.6987, 0.965], ["O", 0.4467, 0.933, 0.5495], ["O", 0.5973, 0.8765, 0.8941], ["Ge", 0.1533, 0.4674, 0.8731], ["O", 0.3043, 0.4526, 0.8609], ["Sr", 0.592, 0.0928, 0.9116], ["Sr", 0.2683, 0.5076, 0.4557], ["Sr", 0.2289, 0.7797, 0.9256], ["O", 0.6612, 0.7128, 0.6647]]}, "definitions": "The barrier for holes is the channel's valence edge less the insulator's, and that for electrons is the insulator's conduction edge less the channel's. By our own rule, the glass's valence edge passes over one filled level for every 20 anions, which in oxides usually puts it 0.2 to 0.7 eV under the highest, and with nitrogen can put it further. Its conduction edge passes over up to as many empty levels that are spread over fewer than ten atoms.", "run_times": ["r²SCAN and HSE06 on the channel's crystal in our DFT code (8 atoms): 26 s on 16 vCPUs (Intel Xeon).", "melt, quench and vibrations of the glass with PET-MAD, 6 runs (106 atoms): 2,012 to 3,571 s each on 4 vCPUs (AMD EPYC).", "r²SCAN relaxation of the glass in our DFT code, 6 runs (106 atoms): 217 to 893 s each on 16 vCPUs (AMD EPYC, Intel Xeon).", "levels of the glass in our DFT code, once with HSE06 and twice with dielectric-dependent PBE0, 6 runs (106 atoms): 427 to 616 s each on 16 vCPUs (AMD EPYC, Intel Xeon).", "melt and quench of the insulator on the channel with PET-MAD, 10 runs (219 atoms): 464 to 1,565 s each on 16 vCPUs (AMD EPYC, Intel Xeon).", "r²SCAN relaxation of the stack in our DFT code, 10 runs (219 atoms): 166 to 361 s each on 16 vCPUs (AMD EPYC, Intel Xeon)."]}